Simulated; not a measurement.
{"formula": "GeSe", "space_group": "Pnma", "property": "the band gap in LAK, TASK, mTASK or HLE17, semilocal stand-ins for a hybrid", "method": {"name": "a meta-GGA made for gaps, starting from the crystal as relaxed in r²SCAN+rVV10", "program": "VASP 6.6.1", "settings": {"functional": "HLE17"}, "run_in": "HLE17", "in_general": "Each meta-GGA is self-consistent on the ground state's structure and magnetic order, without spin–orbit coupling. In our tests against measured gaps, mean errors for s–p semiconductors and wide-gap insulators were: TASK +0.1 and −0.5 eV, mTASK +0.4 and +0.5, LAK −0.2 and −2.4, HLE17 −0.3 and −1.7, and r²SCAN −0.6 and −2.5. All were low for oxides with empty d shells, and TASK averaged −0.7 in oxides and fluorides. VASP gives the levels, and our own scripts find the band edges. Any check in GPAW calls Libxc through a wrapper of our own for LAK and HLE17, and makes some of its PAW files afresh.", "caveats": ["HLE17's authors scaled its exchange and correlation empirically, partly to match semiconductors' measured band gaps, and this crystal may have been among those used."]}, "structure": {"cell": {"a": 10.957, "b": 3.798, "c": 4.547}, "sites": [["Ge", "4c", 0.1242, 0.25, 0.1164], ["Se", "4c", 0.3518, 0.25, 0.9896]], "relaxed_in": "r²SCAN+rVV10", "starting_structure": "a measured one from the Crystallography Open Database"}, "values": {"band_gap_in_HLE17_in_eV": 1.42, "excess_of_the_least_direct_gap_over_the_band_gap_in_HLE17_in_eV": 0}, "notes_on_the_results": {"notes": ["Band gap in HLE17, by VASP, on the structure that r²SCAN+rVV10 gave: 1.42 eV, direct, at Γ.", "Band gap in r²SCAN+rVV10 itself, by our DFT code in the ground state: 1.03 eV, direct, at Γ."]}, "run_times": {"this_calculation": ["VASP, HLE17 ground state and band-edge search (8 atoms, 60 k-points): 3.8 min on 16 vCPUs (AMD EPYC)."]}}